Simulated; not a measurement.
{"formula": "LiInS2", "space_group": "Pna2_1", "property": "relaxed structure and ground state", "method": {"name": "r²SCAN+D3", "program": "dft", "in_general": "The crystal is relaxed with density functional theory in a plane-wave PAW code, using r²SCAN+D3, with spin. That is r²SCAN, a meta-GGA functional, with the D3(BJ) correction for dispersion forces. DFT starts from a learned potential's guess (PET-MAD or PET-OMat) where that lies near the starting structure, and from the starting structure too where the guess goes far. A few collinear magnetic orders are tried wherever a moment survives, and the relaxation keeps the starting symmetry unless such an order lowers it. All this is at 0 K, for perfectly ordered crystals, without zero-point energy, spin–orbit coupling or a Hubbard U. D3 adds an attraction between pairs of atoms, whose strength goes by their elements and their numbers of neighbours. It is used with Becke–Johnson damping and without its three-body term. D4 has one, but its pair terms differ too, since they depend on charges and have other fitted numbers. In the binding between layers, chains or molecules, that difference outweighed the triples in about half of 38 crystals that we compared. For some elements the pairs' strength can change abruptly with the number of neighbours, which put steps of up to 75 meV per atom in the energies of their measured crystals as we scaled the cells. Such steps turned up with Cr, Mn, Fe, Co, Ni, Ge, Mo, Tc, Ru, Pd, In, Sn, W, Re, Tl and Pb, though seldom with some of them."}, "notes": ["The dispersion term of r²SCAN+D3 can change abruptly with an atom's number of neighbours. As we scaled measured crystals' cells, this put steps of up to 5 meV per atom in the energies of some with In. We didn't check this crystal or its elements' references for such a step. One could make its cell and energy wrong."], "structure": {"cell": {"a": 6.891, "b": 8.033, "c": 6.479}, "sites": [["Li", "4a", 0.0852, 0.1239, 0], ["In", "4a", 0.0821, 0.6257, 0.0023], ["S", "4a", 0.0818, 0.629, 0.3838], ["S", "4a", 0.0816, 0.1218, 0.3736]], "relaxed_in": "r²SCAN+D3", "starting_structure": "a measured one from the Crystallography Open Database", "before_relaxation": {"space_group": "Pna2_1", "cell": {"a": 6.887, "b": 8.05, "c": 6.474}, "sites": [["Li", "4a", 0.0912, 0.1121, 0], ["In", "4a", 0.0805, 0.6256, 0.0119], ["S", "4a", 0.0802, 0.6296, 0.3923], ["S", "4a", 0.0842, 0.1263, 0.3862]]}}, "values": {"volume_Å3_per_atom": 22.42, "density_g_per_cm3": 3.44, "formation_energy_eV_per_atom": -1.143, "band_gap_eV": 2.81, "least_direct_gap_eV": 2.81, "magnetic_order": "none"}, "measured": ["Measured at an unlisted temperature: a = 6.887 Å, b = 8.050 Å and c = 6.474 Å (Doklady Akademii Nauk SSSR 280, 398, 1985; COD 1508502). The relaxed volume is 0.1% smaller. In the measured cell, the relaxed fractional coordinates put every atom within 0.12 Å of its measured place."], "notes_on_the_results": {"notes": ["Relaxed LiInS₂: space group Pna2_1, 16 atoms in the primitive cell, 22.42 Å³ per atom, 3.44 g/cm³", "Neighbours: Li has 4 S (1 at 2.41, 2 at 2.42 and 1 at 2.43 Å) [LiS₄ tetrahedron]. In has 4 S (2 at 2.46 and 2 at 2.47 Å) [InS₄ tetrahedron]. S1 has 2 Li at 2.41 and 2.42 Å and 2 In at 2.46 and 2.47 Å. S2 has 2 Li at 2.42 and 2.43 Å and 2 In at 2.46 and 2.47 Å. The shortest Li–In distance is 3.96 Å, Li–Li 3.98 Å and In–In 3.98 Å.", "Formation energy: −1.143 eV per atom, from bcc Li (space group Im-3m), fcc In (space group Fm-3m, not its usual form) and orthorhombic S₈ (space group Fddd).", "Magnetism: no moments survive from a start with parallel spins.", "Band gap (r²SCAN+D3): 2.81 eV, direct, at Γ."]}, "run_times": {"this_calculation": ["r²SCAN+D3 single point, 2 runs (16 atoms): 16 s (120 k-points) and 19 s (36 k-points, spin-polarised) on 4 vCPUs (AMD EPYC).", "r²SCAN+D3 relaxation (16 atoms, 36 k-points, 5 steps): 5 s on 16 vCPUs (AMD EPYC).", "r²SCAN+D3 single point with band energies (16 atoms, 36 k-points, bands at 66 k-points): 16 s on 16 vCPUs (AMD EPYC).", "r²SCAN+D3 single point with band energies (16 atoms, 36 k-points, bands at 4 k-points): 9 s on 4 vCPUs (AMD EPYC).", "s-dftd3, D3 dispersion energies at several volumes (16 atoms): 2 s on 4 vCPUs (AMD EPYC).", "Together these used 8.7 vCPU-minutes."]}}